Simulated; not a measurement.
{"formula": "MgS", "space_group": "R3m", "property": "phonon spectrum", "method": {"name": "harmonic phonons by finite displacements in r²SCAN", "program": "The DFT code for the forces and phonopy 4.13 for the interpolation, with our own scripts for the force constants and sums", "known_error": "In our tests of r²SCAN on insulators without moments, the highest optical frequency at Γ, without any longitudinal shift, was typically 1.3% from the measured one (91 crystals) and the entropy at 298 K 1.2% (62), with nine in ten within about 6 and 4%, but one soft polar mode was 30% too low."}, "notes": ["The force constants are from frozen waves at 8 distinct wavevectors, on a superlattice that is at least 16 Å across.", "The LO–TO splitting is from Born charges and ε∞ found by perturbation theory with r²SCAN.", "The optical frequencies at Γ are without the shift of the longitudinal modes.", "The sums over the modes are given whether or not the crystal survives to each temperature, and leave out anharmonicity and thermal expansion.", "An instability between the calculated wavevectors could be missed, as could a weak one to a uniform strain.", "The Debye temperature is that of a Debye spectrum with the same mean frequency, and can lie far from the usual one, which rests on the sound waves.", "The dispersion's lines are in the reciprocal axes of the conventional cell, and run from Γ up to the wave that doubles the primitive cell. A point with * is interpolated, which is least sure for the lowest branches, and can make a real mode imaginary. At ζ = 0 the longitudinal modes have their shift for that direction.", "Wavevectors q are in the reciprocal axes of the conventional cell.", "The remaining notes are on the crystal's structure and ground state.", "The gap in r²SCAN is typically 20 to 30% too narrow, by our tests."], "values": {"has_imaginary_modes": false, "highest_frequency_cm-1": 435, "optical_frequencies_at_gamma_cm-1": [79, 79, 82, 82, 215, 219, 327, 333, 333, 335, 335, 339, 339, 374, 378], "highest_longitudinal_frequency_at_gamma_cm-1": 435, "frequencies_at_zone_boundary_cm-1": {"q = (0, 0, 3/2)": [48, 48, 49, 49, 91, 91, 115, 116, 278, 333, 333, 335, 336, 336, 338, 338, 413, 417], "q = (1/2, 0, 1/2)": [86, 106, 124, 124, 131, 150, 253, 270, 287, 326, 330, 330, 331, 333, 335, 342, 349, 354], "q = (0, 1/2, 1)": [97, 102, 103, 131, 132, 158, 252, 270, 287, 326, 330, 330, 332, 334, 334, 337, 351, 356]}, "dispersion_cm-1": {"(ζ, 0, 0)": {"ζ = 0": [0, 0, 0, 79, 79, 82, 82, 215, 219, 327, 333, 333, 335, 335, 339, 374, 378, 435], "ζ = 3/8*": [83, 104, 116, 125, 138, 147, 210, 262, 264, 325, 330, 330, 332, 333, 335, 348, 355, 383], "ζ = 3/4": [70, 73, 98, 105, 114, 165, 173, 194, 255, 322, 330, 331, 332, 334, 336, 346, 395, 406], "ζ = 9/8*": [53, 54, 69, 93, 99, 102, 120, 156, 262, 330, 332, 335, 335, 337, 338, 343, 402, 422], "ζ = 3/2": [97, 102, 103, 131, 132, 158, 252, 270, 287, 326, 330, 330, 332, 334, 334, 337, 351, 356]}, "(ζ, ζ, 0)": {"ζ = 0": [0, 0, 0, 79, 79, 82, 82, 215, 219, 327, 333, 333, 335, 335, 339, 374, 378, 435], "ζ = 1/6*": [79, 96, 123, 129, 140, 144, 164, 230, 231, 325, 331, 333, 334, 336, 341, 360, 361, 399], "ζ = 1/4": [113, 126, 133, 137, 159, 165, 216, 263, 266, 325, 327, 330, 330, 334, 337, 342, 344, 362], "ζ = 1/3*": [103, 122, 139, 159, 173, 184, 250, 263, 273, 321, 323, 324, 328, 329, 332, 342, 343, 344], "ζ = 1/2": [97, 102, 103, 131, 132, 158, 252, 270, 287, 326, 330, 330, 332, 334, 334, 337, 351, 356]}, "(0, 0, ζ)": {"ζ = 0": [0, 0, 0, 79, 79, 82, 82, 215, 219, 333, 333, 335, 335, 339, 339, 374, 378, 429], "ζ = 3/8*": [13, 13, 30, 75, 75, 85, 85, 193, 239, 333, 333, 336, 336, 339, 339, 363, 388, 428], "ζ = 3/4*": [26, 26, 60, 67, 67, 88, 88, 168, 258, 333, 333, 336, 336, 339, 339, 350, 399, 425], "ζ = 9/8*": [38, 38, 59, 59, 88, 90, 90, 142, 273, 333, 333, 336, 336, 338, 338, 340, 407, 421], "ζ = 3/2": [48, 48, 49, 49, 91, 91, 115, 116, 278, 333, 333, 335, 336, 336, 338, 338, 413, 417]}}, "density_of_states": {"bin_width_cm-1": 25, "percent_of_modes": [0, 1, 2, 7, 10, 8, 6, 2, 2, 4, 6, 1, 5, 36, 5, 3, 2, 0]}, "mean_frequency_cm-1": 249, "mean_frequency_by_element_cm-1": {"Mg": 260, "S": 238}, "debye_temperature_of_the_mean_frequency_K": 477, "widest_gap_cm-1": 19, "branch_groups": [{"branches": 9, "range_cm-1": [0, 287], "kinetic_energy_percent": {"S": 59, "Mg": 41}}, {"branches": 9, "range_cm-1": [306, 435], "kinetic_energy_percent": {"Mg": 59, "S": 41}}], "zero_point_energy_meV_per_atom": 46.3, "vibrational_free_energy_meV_per_atom": {"50 K": 46, "100 K": 44, "200 K": 32, "298 K": 10, "600 K": -96, "1000 K": -295}, "vibrational_entropy_J_per_K_mol_atoms": {"50 K": 1.8, "100 K": 6.6, "200 K": 16.9, "298 K": 25.1, "600 K": 41.3, "1000 K": 53.8}, "isochoric_heat_capacity_J_per_K_mol_atoms": {"50 K": 4.0, "100 K": 10.6, "200 K": 18.8, "298 K": 21.8, "600 K": 24.1, "1000 K": 24.6}, "isochoric_specific_heat_at_298_K_J_per_g_K": 0.774, "mean_on_site_force_constant_N_per_m": {"Mg": 113, "S": 127}, "rms_displacement_along_one_axis_at_298_K_Å": {"Mg": 0.112, "S": 0.105}, "rms_displacement_along_one_axis_at_0_K_Å": {"Mg": 0.06, "S": 0.054}, "rms_displacement_by_axis_at_298_K_Å": {"Mg": {"c": 0.114, "perpendicular to c": 0.11}, "S": {"c": 0.106, "perpendicular to c": 0.104}}}, "measured": ["Measured on MgS (Fm-3m): heat capacity 45.6 J/(mol K) (298 K).", "Measured on MgS (Fm-3m): heat capacity 45.6 J/(mol K) (298.15 K, evaluated compilation).", "Measured on MgS (Fm-3m): highest zone-centre phonon 240 cm⁻¹ (infrared spectroscopy).", "Measured on MgS (cubic, Fm-3m): standard entropy 50.3 J/(mol K) (298 K).", "Measured on MgS (Fm-3m): standard entropy 50.33 J/(mol K), or 25.16 J/(K·mol of atoms) (298.15 K).", "Measured on MgS (cubic, Fm-3m): standard entropy 50.3 J/(mol K), or 25.1 J/(K·mol of atoms) (298 K).", "Measured on MgS (NaCl type, Fm-3m): zone-centre LO phonon 430 cm⁻¹."], "structure": {"cell": {"a": 4.019, "c": 29.198}, "sites": [["Mg", "3a", 0, 0, 0], ["Mg", "3a", 0, 0, 0.2217], ["Mg", "3a", 0, 0, 0.4442], ["S", "3a", 0, 0, 0.084], ["S", "3a", 0, 0, 0.306], ["S", "3a", 0, 0, 0.5282]], "relaxed_in": "r²SCAN", "starting_structure": "a calculated one from the Alexandria database"}, "ground_state": {"method": "r²SCAN", "program": "dft", "energy_above_hull_meV_per_atom": 26, "magnetic_order": "none"}, "notes_on_the_results": {"notes": ["The zone's boundary is listed only where a wave doubles the cell. The softest mode there has 56% of its kinetic energy on S and 44% on Mg, and moves the atoms mostly perpendicular to c.", "The remaining notes are on the crystal's structure and ground state.", "The crystal lies 26 meV per atom above another structure of this formula, a measured one (COD 9008672) in space group Fm-3m."]}, "run_times": {"this_property": ["r²SCAN single point, 43 runs: from 6 s (6 atoms, 128 k-points) to 18 s (12 atoms, 64 k-points) on 4 vCPUs (AMD EPYC), summing to 10 min.", "r²SCAN single point, 42 runs (24 atoms, 32 k-points): 7 to 15 s each on 16 vCPUs (AMD EPYC), summing to 7.6 min.", "r²SCAN DFPT permittivity and Born charges with their ground state (6 atoms, 100 k-points, further k-points of its own for the field's response): 22 s on 4 vCPUs (AMD EPYC).", "phonopy, phonon spectrum and thermal properties from given force constants (6 atoms): 2 s on 4 vCPUs (Intel Xeon).", "phonopy, phonon density of states from given force constants (6 atoms): 1 s on 4 vCPUs (Intel Xeon).", "phonopy, phonon dispersion from given force constants (6 atoms): 1 s on 4 vCPUs (Intel Xeon).", "Together these used 2.8 vCPU-hours."]}}